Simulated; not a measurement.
{"formula": "SrIn4", "space_group": "I4/mmm", "property": "electric field gradients and quadrupole couplings", "method": {"name": "r²SCAN", "program": "dft", "known_error": "In our tests on 74 crystals, 83 quadrupole couplings of various elements lay typically 10% from the measured ones, and within 25% four times in five, though small ones can be far off."}, "notes": ["The gradients are for atoms at rest. Vzz is the tensor's principal value of largest size. A coupling is the size of eQVzz/h, for the isotope's tabulated quadrupole moment Q (Stone, IAEA, INDC(NDS)-0833, 2021). A site's number counts its element's sites in the structure's order.", "Spin–orbit coupling is left out, which can move the gradients at and beside In. In our tests it moved some heavy elements' by next to nothing, and Bi's in Bi₂Se₃ by over half."], "caution": "Some of these results are doubtful; see the notes after them.", "values": {"sites": {"Sr": {"Vzz_1e21_V_per_m2": 1.38, "asymmetry": 0.0, "isotope": "87Sr", "quadrupole_coupling_size_MHz": 10.2, "highest_NQR_line_MHz": 1.7}, "In1": {"Vzz_1e21_V_per_m2": -8.85, "asymmetry": 0.0, "Vzz_axis": "along c", "isotope": "115In", "quadrupole_coupling_size_MHz": 165, "highest_NQR_line_MHz": 27.5}, "In2": {"Vzz_1e21_V_per_m2": -3.52, "asymmetry": 0.0, "Vzz_axis": "along c (towards a neighbouring In)", "isotope": "115In", "quadrupole_coupling_size_MHz": 65.7, "highest_NQR_line_MHz": 11.0}}}, "structure": {"cell": {"a": 4.905, "c": 12.128}, "sites": [["Sr", "2a", 0, 0, 0], ["In", "4d", 0, 0.5, 0.25], ["In", "4e", 0, 0, 0.3856]], "relaxed_in": "r²SCAN", "starting_structure": "a calculated one from the Materials Project"}, "ground_state": {"method": "r²SCAN", "program": "dft", "energy_above_hull_meV_per_atom": 0, "magnetic_order": "none"}, "notes_on_the_results": {"notes": ["By Löwdin's projections, In1's p orbital along the axis of Vzz holds 0.77 electrons, and the two across it 0.60 each on average; In2's p orbital along the axis of Vzz holds 0.75 electrons, and the two across it 0.75 each on average. These counts move charge from anions to cations, so they compare only between sites with like neighbours, and to about 0.03 electron. So small an imbalance says little about the gradient.", "At Sr, a coarser mesh of k-points may change the gradient by up to a quarter, or by 0.04 × 10²¹ V/m² where it is small."]}, "run_times": {"this_property": ["r²SCAN single point with electric field gradients (5 atoms, 3,087 k-points): 6 s on 16 vCPUs (AMD EPYC).", "r²SCAN single point with electric field gradients (5 atoms, 1,600 k-points): 8 s on 4 vCPUs (AMD EPYC).", "r²SCAN single point (5 atoms, 576 k-points): 6 s on 4 vCPUs (AMD EPYC).", "Together these used 2.5 vCPU-minutes."]}}